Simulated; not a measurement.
{"formula": "SrAu3Sb", "space_group": "Cmcm", "property": "optical response and colour of a metal", "method": {"name": "r²SCAN+rVV10", "program": "dft", "known_error": "In our tests on 21 metals, its reflectance near 633 nm missed the measured one by 4 percentage points in the median, but by 19 to 28 in copper, TiN and AuAl₂, and in an earlier test by 38 in VN."}, "notes": ["The spectrum is that of independent particles, without local fields or spin–orbit coupling. The free electrons' damping isn't calculated, but taken as 0.1 eV. The transitions between bands are smeared by 0.1 eV, and their lifetimes, which would smooth peaks and dips, are left out.", "A reflectance is a flat surface's at normal incidence, and the colour is that of its mirror reflection in daylight. They and ε are means over polarisations. The film is free-standing and has that mean ε, and the sunlight is AM1.5G. The sphere is far smaller than the wavelength, and a value for a range is a mean over photon energy.", "r²SCAN+rVV10 puts the filled d bands of Au too high, so any transitions from them begin too low, in a true metal by some tenths of an eV.", "The lowest plasmon is taken as the first energy at which ε₁ rises through zero with an ε₂ under 2, or under 5 if that zero is sharp. The strongest peak of energy loss can lie far higher. Over 8 eV ε₁ often grazes zero, so the plasmon can be many eV wide, and another zero could have counted. Its energy hasn't been tested against measurement."], "values": {"unscreened_plasma_energy_of_free_electrons_eV": 2.98, "least_unscreened_plasma_energy_over_polarisations_eV": 2.87, "polarisation_of_plasmon_and_onset": "none, as they are those of the mean ε", "lowest_plasmon_eV": 10.94, "interband_onset_eV": null, "reflectance_percent": {"450 nm": 52, "550 nm": 52, "633 nm": 62, "650 nm": 62}, "permittivity_at_633_nm": {"ε1": -7.6, "ε2": 15}, "interband_ε2": {"0.5 eV": 51, "0.75 eV": 64, "1 eV": 45, "1.25 eV": 40, "1.5 eV": 26, "2 eV": 14, "3 eV": 8.3, "5 eV": 5.7}, "plasmonic_quality_−ε1/ε2_at_633_nm": 0.51, "colour_CIELAB": {"L*": 79, "a*": 5, "b*": 3, "C*": 6}, "sunlight_absorbed_by_an_opaque_piece_percent": 39, "daylight_through_a_10_nm_film_percent": 35, "width_of_hyperbolic_range_eV": 0.0, "absorption_of_a_small_sphere_in_water_um2_per_um3": {"400 to 700 nm": 24, "700 to 1350 nm": 4.5}, "mean_interband_ε2_from_800_to_2500_nm": 46}, "structure": {"cell": {"a": 6.564, "b": 11.1, "c": 6.563}, "sites": [["Sr", "4c", 0, 0.2501, 0.25], ["Au", "4c", 0, 0.8399, 0.25], ["Au", "8e", 0.2111, 0, 0], ["Sb", "4c", 0, 0.606, 0.25]], "relaxed_in": "r²SCAN+rVV10", "starting_structure": "a calculated one from the Alexandria database"}, "ground_state": {"method": "r²SCAN+rVV10", "program": "dft", "energy_above_hull_meV_per_atom": 78, "magnetic_order": "none"}, "notes_on_the_results": {"notes": ["The free electrons' plasma energy is 2.98 eV (3.1 along a, 3.0 along b and 2.9 along c). The mean ε₁ first rises through zero at 0.39 eV, but with an ε₂ of 62 that is too damped to count as a plasmon. The lowest zero that is sharp, or has little loss, is the plasmon at 10.94 eV.", "Up to 8 eV, the mean ε₂ of the transitions between bands has a local peak of 65 at 0.7 eV. It is already over 1 at 0.3 eV, the lowest energy that is looked at, so no onset is given. A clear window, in which it stays under 1 just above the plasmon, is looked for only where the plasmon lies under 5 eV.", "At 633 nm, depending on the polarisation, it reflects 60% along a, 65% along b and 60% along c, a contrast of 5 points.", "The absorption of a small sphere of it in water has no strong, clear peak between 0.5 and 5 eV, but rises to 71 μm² per μm³ by 5 eV. The sphere's plasmon needs ε₁ near −3.5 and a small ε₂.", "From 3.81 eV to 4.50 eV, ε₁ is negative for one polarisation and positive for another, and that is the widest of several such stretches. But to count as hyperbolic it has to be larger in size than ε₂ in both, and no such range is 0.05 eV wide. Within that stretch it comes nearest at 4.12 eV, where ε is −1.3 + 8.0i along a, 0.94 + 6.3i along b and −1.4 + 6.0i along c."]}, "run_times": {"this_property": ["r²SCAN+rVV10 single point with independent-particle optics (10 atoms, 240 k-points, 120-point k-mesh for the optics, 161 bands, k·p interpolation between the k-points): 2.0 min on 4 vCPUs (AMD EPYC)."]}}